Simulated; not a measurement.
{"formula": "Sc4InC2Sb", "space_group": "P-6m2", "property": "electric field gradients and quadrupole couplings", "method": {"name": "r²SCAN", "program": "dft", "known_error": "In our tests on 74 crystals, 83 quadrupole couplings of various elements lay typically 10% from the measured ones, and within 25% four times in five, though small ones can be far off."}, "notes": ["The gradients are for atoms at rest. Vzz is the tensor's principal value of largest size. A coupling is the size of eQVzz/h, for the isotope's tabulated quadrupole moment Q (Stone, IAEA, INDC(NDS)-0833, 2021). A site's number counts its element's sites in the structure's order.", "Spin–orbit coupling is left out, which can move the gradients at and beside In and Sb. In our tests it moved some heavy elements' by next to nothing, and Bi's in Bi₂Se₃ by over half."], "caution": "Some of these results are doubtful; see the notes after them.", "values": {"sites": {"Sc1": {"Vzz_1e21_V_per_m2": 1.71, "asymmetry": 0.0, "isotope": "45Sc", "quadrupole_coupling_size_MHz": 9.12, "highest_NQR_line_MHz": 1.95}, "Sc2": {"Vzz_1e21_V_per_m2": 0.97, "asymmetry": 0.0, "isotope": "45Sc", "quadrupole_coupling_size_MHz": 5.15, "highest_NQR_line_MHz": 1.1}, "In": {"Vzz_1e21_V_per_m2": -31.5, "asymmetry": 0.0, "isotope": "115In", "quadrupole_coupling_size_MHz": 588, "highest_NQR_line_MHz": 98.0}, "C": {"Vzz_1e21_V_per_m2": 0.45, "asymmetry": 0.0}, "Sb": {"Vzz_1e21_V_per_m2": -35.1, "asymmetry": 0.0, "Vzz_axis": "along c", "isotope": "121Sb", "quadrupole_coupling_size_MHz": 460, "highest_NQR_line_MHz": 138}}}, "structure": {"cell": {"a": 3.384, "c": 14.747}, "sites": [["Sc", "2g", 0, 0, 0.3372], ["Sc", "2h", "1/3", "2/3", 0.1731], ["In", "1a", 0, 0, 0], ["C", "2i", "2/3", "1/3", 0.2579], ["Sb", "1d", "1/3", "2/3", 0.5]], "relaxed_in": "r²SCAN", "starting_structure": "a calculated one from the Open Quantum Materials Database"}, "ground_state": {"method": "r²SCAN", "program": "dft", "energy_above_hull_meV_per_atom": 12, "magnetic_order": "none"}, "notes_on_the_results": {"notes": ["By Löwdin's projections, Sb's p orbital along the axis of Vzz holds 1.47 electrons, and the two across it 1.10 each on average. These counts move charge from anions to cations, so they compare only between sites with like neighbours, and to about 0.03 electron. In our tests such counts followed large changes of a gradient, but not always those of about 10%.", "At Sc1, Sc2, In and C, a coarser mesh of k-points may change the gradient by up to a quarter, or by 0.04 × 10²¹ V/m² where it is small."]}, "run_times": {"this_property": ["r²SCAN single point with electric field gradients (8 atoms, 3,456 k-points): 14 s on 16 vCPUs (AMD EPYC).", "r²SCAN single point with electric field gradients (8 atoms, 1,805 k-points): 26 s on 4 vCPUs (AMD EPYC).", "r²SCAN single point (8 atoms, 900 k-points): 24 s on 4 vCPUs (AMD EPYC).", "Together these used 7.1 vCPU-minutes."]}}